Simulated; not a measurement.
{"formula": "RbMnF3", "space_group": "Pm-3m", "property": "the electronic and static permittivities, Born charges and optical vibrations at Γ", "method": {"name": "the dielectric response, starting from the crystal as relaxed in HSE06", "program": "our DFT code", "run_in": "HSE06", "as_run": ["Our DFT code calculated the response to a field and the vibrations at Γ by perturbation theory in HSE06, for the relaxed crystal, in its magnetic order. The force constants come from a coarser k-mesh than usual, on which soft polar vibrations come out too soft."], "by_quantity": ["birefringence: HSE06, of the electrons alone, at long wavelengths; in size", "refractive index: HSE06, of the electrons alone, at long wavelengths"], "in_general": "Perturbation theory gives the electronic permittivity and, except in most magnets, the Born charges. Where it can't take the ground state's functional, another stands in. Harmonic vibrations give the ions' part. Against measurements, r²SCAN's electronic permittivity was typically 5% off (HSE06's 2%), at worst 31% high or 66% low, and the top frequency 3%. Across 120 crystals, r²SCAN's static permittivity was typically 4% off below 20, and 21% above. Our DFT code gives the electrons' response and force constants. A repeat uses VASP. Our own scripts take slopes where runs give only forces or Berry phases, impose symmetry and sum rules, find the modes, and apply Gonze and Lee's formulas."}, "notes": ["Our DFT code calculated the response to a field and the vibrations at Γ by perturbation theory in HSE06, for the relaxed crystal, in its magnetic order. The force constants come from a coarser k-mesh than usual, on which soft polar vibrations come out too soft."], "structure": {"cell": {"a": 4.258}, "sites": [["Rb", "1a", 0, 0, 0], ["Mn", "1b", 0.5, 0.5, 0.5], ["F", "3c", 0, 0.5, 0.5]], "relaxed_in": "HSE06", "starting_structure": "a calculated one from the Materials Project"}, "values": {"electronic_permittivity": 2.25, "static_permittivity": 8.6, "refractive_index": 1.5, "birefringence": 0, "lowest_optical_vibration_at_Γ_in_cm⁻¹": 101, "highest_vibration_at_Γ_without_the_longitudinal_shift_in_cm⁻¹": 356, "highest_vibration_at_Γ_with_the_longitudinal_shift_in_cm⁻¹": 445}, "notes_on_the_results": {"notes": ["Electronic permittivity ε∞, with the ions held: 2.25. Well below the gap and above the vibrations, the mean gives a refractive index of 1.500.", "Born charges in e, as means over directions: Rb +1.24, Mn +2.38, F −1.21 (principal values −1.74, −0.94 and −0.94).", "Static permittivity, with the ions free and the cell held: 8.57. Of the 6.32 that the ions add to the mean, 3.06 comes from the vibration at 190 cm⁻¹ (kinetic energy 58% F and 42% Mn), 2.45 from that at 101 cm⁻¹ (57% Rb, 25% F and 19% Mn) and 0.81 from that at 356 cm⁻¹ (88% F and 12% Mn). The polar vibrations' mean frequency, weighted by what each adds and taken over inverse squares, is 138 cm⁻¹.", "Optical vibrations at Γ, without the longitudinal shift, in cm⁻¹: 101* (×3), 147 (×3), 190* (×3), 356* (×3). Those marked * are infrared-active. The lowest one's kinetic energy is 57% Rb, 25% F and 19% Mn, and the highest one's 88% F and 12% Mn. With the field that a long polar wave brings, the highest frequency in any direction is 445 cm⁻¹, and that vibration's kinetic energy is 74% F and 25% Mn."]}, "run_times": {"this_calculation": ["Our DFT code, HSE06 DFPT Γ-point phonons with their ground state (10 atoms, 3×3×3 k-mesh, spin-polarised): 3.6 min on 16 vCPUs (AMD EPYC).", "Our DFT code, HSE06 single point (10 atoms, 16 k-points, spin-polarised): 10 s on 16 vCPUs (AMD EPYC).", "Our DFT code, HSE06 DFPT permittivity and Born charges with their ground state (10 atoms, 16 k-points, spin-polarised): 73 s on 16 vCPUs (AMD EPYC).", "Together these used 80 vCPU-minutes."]}}